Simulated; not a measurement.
{"formula": "Ba2La2CoTe2O12", "space_group": "R-3", "property": "electric field gradients and quadrupole couplings", "method": {"name": "r²SCAN+U (U = 2.3 eV on Co)", "program": "dft", "known_error": "In our tests on 74 crystals, none a known magnet or with a U, 83 quadrupole couplings lay typically 10% from the measured ones, but small ones can be far off, and in four salts with nearly degenerate d orbitals Fe's Mössbauer splittings were mostly 1.6 to 3 times too large."}, "notes": ["The gradients are for atoms at rest. Vzz is the tensor's principal value of largest size. A coupling is the size of eQVzz/h, for the isotope's tabulated quadrupole moment Q (Stone, IAEA, INDC(NDS)-0833, 2021). A site's number counts its element's sites in the structure's order.", "Spin–orbit coupling is left out, which can move the gradients at and beside Te. In our tests it moved some heavy elements' by next to nothing, and Bi's in Bi₂Se₃ by over half.", "The gradients are those of the magnetic state, whose order, uneven filling of the orbitals or slight distortion can give a site a gradient or an asymmetry that the structure's symmetry forbids. Where it makes a site's atoms differ, the largest is given. An NQR line leaves out the hyperfine field of that order, which would split it.", "The remaining notes are on the crystal's structure and ground state.", "In our tests on oxides, the gap in r²SCAN with a U missed measured ones by 0.5 eV on average, and was about as often too wide as too narrow.", "r²SCAN+U can choose the wrong magnetic order, or give one to a crystal that really has none."], "caution": "The crystal's structure or ground state is in some doubt; see the notes after the results.", "structure": {"cell": {"a": 5.721, "c": 27.725}, "sites": [["Ba", "6c", 0, 0, 0.1367], ["La", "6c", 0, 0, 0.2894], ["Co", "3a", 0, 0, 0], ["Te", "6c", 0, 0, 0.4147], ["O", "18f", -0.0042, 0.4576, 0.8846], ["O", "18f", 0.0289, 0.5768, 0.2958]], "relaxed_in": "r²SCAN+U (U = 2.3 eV on Co)", "starting_structure": "a calculated one from the Open Quantum Materials Database"}, "values": {"sites": {"Ba": {"Vzz_1e21_V_per_m2": 7.15, "asymmetry": 0.0, "isotope": "137Ba", "quadrupole_coupling_size_MHz": 40.8, "highest_NQR_line_MHz": 20.4}, "La": {"Vzz_1e21_V_per_m2": -3.29, "asymmetry": 0.0, "isotope": "139La", "quadrupole_coupling_size_MHz": 16.4, "highest_NQR_line_MHz": 3.52}, "Co": {"Vzz_1e21_V_per_m2": 8.94, "asymmetry": 0.0, "Vzz_axis": "along c", "isotope": "59Co", "quadrupole_coupling_size_MHz": 90.8, "highest_NQR_line_MHz": 19.4}, "Te": {"Vzz_1e21_V_per_m2": 4.14, "asymmetry": 0.02}, "O1": {"Vzz_1e21_V_per_m2": 11.1, "asymmetry": 0.07, "isotope": "17O", "quadrupole_coupling_size_MHz": 6.88, "highest_NQR_line_MHz": 2.06}, "O2": {"Vzz_1e21_V_per_m2": 9.84, "asymmetry": 0.12, "isotope": "17O", "quadrupole_coupling_size_MHz": 6.09, "highest_NQR_line_MHz": 1.82}}}, "ground_state": {"method": "r²SCAN+U", "program": "dft", "energy_above_hull_meV_per_atom": 0, "magnetic_order": "antiferromagnetic"}, "notes_on_the_results": {"notes": ["By Löwdin's projections, Co's d orbitals hold 7.21 electrons, and dxy + dx²−y² − (dxz + dyz)/2 − dz² is +0.25, with z along the axis of Vzz. These counts move charge from anions to cations, so they compare only between sites with like neighbours, and to about 0.03 electron. A positive imbalance makes Vzz more positive, but uneven p orbitals, which aren't counted, often outweigh it.", "The remaining notes are on the crystal's structure and ground state.", "The electrons with a U may settle in several states, and this is the lowest that a search found in this cell."]}, "run_times": {"this_property": ["r²SCAN+U single point with electric field gradients (38 atoms, 100 k-points, spin-polarised): 1.9 min on 16 vCPUs (AMD EPYC).", "r²SCAN+U single point (38 atoms, 100 k-points, spin-polarised): 2.1 min on 16 vCPUs (AMD EPYC).", "Together these used 64 vCPU-minutes."]}}